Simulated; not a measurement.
{"formula": "SrSiO3", "space_group": "C2/c", "property": "point defect", "of": {"defect": "P on Si's site", "site": ["Si", "4e", 0, 0.8316, 0.25]}, "method": {"name": "r²SCAN supercell at one k-point, searched from several starting structures in PBEsol, corrected for its size, and set against HSE06's band edges", "program": "VASP 6.6.1, with our DFT code for the band edges and the permittivity, and pydefect 0.10.1 for the correction", "known_error": "Twenty donors' levels were 0.15 eV from measured ones on average, but the seven deeper than 0.1 eV were 0.4 off and the worst 1.4; formation energies were 0.5 eV off for Schottky and Frenkel pairs, nearly all in halides, and a like calculation of neutral oxygen vacancies was 0.8 eV off."}, "notes": ["Charges from +1 to −1 were calculated, in a supercell of 90 atoms whose images lie 10.9 Å apart. There, at one mean-value k-point, away from Γ, VASP relaxed eleven defect structures with PBEsol, and then, with r²SCAN, the best at each charge that the defect held. A relaxation stops, often at its first step in the second functional, once it is predicted to gain under 4 meV more in the first or 8 meV in the second, and that gain is counted. One that runs out of steps may have up to 50 meV left. The size correction (after Kumagai and Oba) uses a static permittivity of 6.4 to 7.6 by axis. Of two sites it is on the one that is lowest at a charge of +1, by 0.02 eV in PBEsol. Its other charges were started only there, and on another site its levels may differ.", "The remaining notes are on the crystal's structure and ground state.", "The gap in r²SCAN is typically 20 to 30% too narrow, by our tests."], "caution": "Some of these results are doubtful; see the notes after them.", "values": {"host_band_gap_eV": 6.42, "stable_charges": [1, -1], "transition_levels": [{"charges": "+1/-1", "above_valence_band_eV": 4.85, "below_conduction_band_eV": 1.57}], "formation_energy_with_fermi_level_at_valence_band_top_eV": {"+1": -3.04, "-1": 6.66}, "formation_energy_with_fermi_level_in_mid_gap_eV": 0.17, "growth_for_these_energies": {"favours_the_defect": "most", "chemical_potentials_from_elements_at_0_K_eV": {"P": 0.0, "Si": -1.37}, "in_equilibrium_with": ["elemental P", "solid SiO₂ from the Materials Project", "solid Sr₃(PO₄)₂ from the Materials Project"]}}, "structure": {"cell": {"a": 12.346, "b": 7.152, "c": 10.892, "beta": 111.61}, "sites": [["Sr", "4c", 0.25, 0.25, 0], ["Sr", "8f", 0.0869, 0.2404, 0.4991], ["Si", "4e", 0, 0.8316, 0.25], ["Si", "8f", 0.1239, 0.4579, 0.2463], ["O", "4e", 0, 0.3686, 0.25], ["O", "8f", 0.0472, 0.0654, 0.8892], ["O", "8f", 0.1067, 0.3105, 0.7482], ["O", "8f", 0.127, 0.4079, 0.105], ["O", "8f", 0.2224, 0.4059, 0.3846]], "relaxed_in": "r²SCAN", "starting_structure": "a measured one from the Crystallography Open Database"}, "ground_state": {"method": "r²SCAN", "program": "our DFT code", "energy_above_hull_meV_per_atom": 0, "magnetic_order": "none"}, "notes_on_the_results": {"notes": ["Aligned by the mean electrostatic potential, HSE06's valence-band top lies 0.80 eV below r²SCAN's, and its conduction-band bottom 0.29 eV above r²SCAN's, whose gap is 5.32 eV with the supercell's settings. Unless it is said below, a deep level stays put while those edges move, so its depth changes by that edge's shift.", "The level (+1/−1) takes more than one electron at once (negative U), and there the charge 0 lies 0.15 eV higher with its electron self-trapped (and its self-interaction taken out).", "At a charge of +1, it has 4 O at 1.50 to 1.58 Å, where Si had 4 O at 1.59 to 1.67 Å. At a charge of −1, it has 3 O at 1.57 to 1.72 Å, where Si had 4 O at 1.59 to 1.67 Å (of which 1 O is now 3.27 Å away), and lies 1.1 Å off the site.", "The following capture's numbers are only for information, and aren't settled, since one of its two states is never stable. At a charge of 0 the defect can capture a hole from the valence-band top, which frees 5.00 eV. The atoms then move, by 5.5 amu^½ Å in mass-weighted distance, and give 3.56 eV to phonons, so the emission peaks at 1.44 eV. Of that relaxation, 0.35 eV is the correction for the cell's size, mostly for the ions' polarisation beyond it. The motion and its forces are only those within the cell. By the forces that set off that motion, the phonons' mean energy is 46 meV, and so the Huang–Rhys factor is 78. That makes the band 0.95 eV wide at half its height in the cold, and 1.13 eV at 300 K. The two states' parabolas cross 0.15 eV up, which is the classical barrier to capture without light. Any error in HSE06's gap passes into these energies. This capture is at the level (+1/0), 5.00 eV above the valence-band top and 1.42 eV below the conduction-band bottom. That isn't among the levels above, since the state at a charge of 0 misses being stable by 0.15 eV where it comes nearest. In that state the electron traps itself. 35% of its orbital is on one Si, with 50% in all on three O nearby. The Si's 4 bonds to O, of 1.58 to 1.72 Å, lengthen by between 0.02 and 1.12 Å. The Si moves 0.87 Å relative to those neighbours. A bond breaks between one O and one Si, which part from 1.72 to 2.85 Å.", "With the Fermi level at the valence-band top, the formation energy is 1.96 eV at a charge of 0. By these runs that charge is never stable.", "O₂ is taken as no richer than at 1000 K and 1 bar, and all else is at 0 K. With the Fermi level less than 3.04 eV above the valence-band top its energy is below zero, so it would form until it had pushed the Fermi level back.", "Only the nearest neighbours are listed, so longer bonds may be left out. HSE06 often makes so wide a gap too narrow, by a few tenths of an eV or, in the widest, by over 2 eV, so levels may lie further from one edge or both than is given, and one just inside the true gap may be missed. The edges' error also passes into the formation energies of charged states, and of those with a shallow or localised carrier."]}, "run_times": {"this_property": ["Our DFT code, r²SCAN single point (30 atoms, 24 k-points): 13 s on 4 vCPUs (AMD EPYC).", "Our DFT code, HSE06 single point with band energies (30 atoms, 15 k-points, bands at 1 k-point): 87 s on 16 vCPUs (AMD EPYC).", "Our DFT code, r²SCAN single point with band energies (30 atoms, 48 k-points, bands at 4 k-points): 8 s on 16 vCPUs (AMD EPYC).", "Our DFT code, r²SCAN DFPT Γ-point phonons, permittivity and Born charges with their ground state (30 atoms, 24 k-points, further k-points of its own for the field's response): 66 s on 16 vCPUs (AMD EPYC).", "pydefect, finite-size charge corrections, 16 runs: 2 to 3 s each on 4 vCPUs, summing to 35 s.", "Its runs, timed or not, include those on the perfect crystal, and any on an element, but not those behind its hull of competing phases."]}}